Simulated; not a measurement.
{"property": "capture of carriers at a defect's level", "host": "crystalline InGaZnO₄, with Ga and Zn ordered in rows", "formula": "InGaZnO4", "space_group": "P2/m", "defect": "F on a site of O next to N on a site of O", "symbol": "F_O–N_O", "level": "(+3/+2)", "lies_on": "site 1 of O's 4 kinds (2 Ga and 2 Zn at a mean 1.99 Å in the crystal) and site 3 of O's 4 kinds (2 Ga and 2 Zn at a mean 2.03 Å in the crystal)", "series": ["Capture at the levels of F_O–N_O in crystalline InGaZnO₄, with Ga and Zn ordered in rows", "Capture at the (+3/+2) level of F_O in crystalline InGaZnO₄, with Ga and Zn ordered in rows, alone and with a neighbouring defect", "Capture at the (+3/+2) level of N_O in crystalline InGaZnO₄, with Ga and Zn ordered in rows, alone and with a neighbouring defect"], "method": "Every value is calculated by DFT, and not measured, in our plane-wave PAW DFT code. Each is under its method's name: the screened hybrid HSE06; DD-r²SCAN, which is r²SCAN with a share of 1/ε∞ = 0.247 of unscreened exact exchange; the middle-range hybrid HISS; or plain r²SCAN, whose gap is too narrow. The cell has 168 sites, on r²SCAN's lattice, with one mean-value k-point and smooth cutoffs centred on 510 eV (HSE06 and HISS) and 570 eV (DD-r²SCAN and r²SCAN). Each charge's start came from a search of many sites, shapes and spins in r²SCAN and HSE06, on an earlier build. HSE06 relaxed those starts. To find two states that a downhill path joins, one charge's structure is then given the other charge and relaxed. Each method relaxed both states at those spins, and followed each along the line through the minima, with closed shells kept unpolarised. Lower electronic states were searched for at both minima's structures, and not at the other points. The points take a looser SCF tolerance than the default, which moved a test's energy by under 0.2 meV. Where the carrier leaves its orbital on the defect, the difference of the two curves is extended as a straight line. Levels have Kumagai and Oba's correction (Phys. Rev. B 89, 195205), and count from that method's own band edges. The ions beyond the cell are added, as a second vibration that a point charge displaces, to the relaxation energies, Huang–Rhys factors, light, barriers and cross-sections. Cross-sections follow Alkauskas, Yan and Van de Walle (Phys. Rev. B 90, 075202), on each method's anharmonic curves. All take HSE06's electron–phonon coupling with the bands within 26 meV of the edge, uncorrected for the cell's charge, and a point charge's Sommerfeld factor at HSE06's harmonic mean mass. That analysis is by our own code. There is no spin–orbit coupling, dispersion term, vibrational entropy or narrowing of the gap by vibrations.", "lab_check": {"result": "This kind missed most of the marks that were set before it was compared with measurements. Only its levels passed. The figures are HSE06's, mostly for Si, Ge and GaN, and no gate oxide or silicon nitride was checked.", "levels": "Passed in HSE06 and DD-r²SCAN, and missed in the other two. 55 of 57 were found, and missed by 0.13 eV on average (10% of the gap), and by up to 0.67. DD-r²SCAN's missed by 0.13, HISS's by 0.18 and r²SCAN's by 0.28. Differences within a host missed by 0.14 eV, which is 90% of their mean size, though those over 0.2 eV had the right sign in 93% of pairs. The only three in oxides (Ga₂O₃ and ZnO) were all about 0.4 eV too shallow (34 to 71% of their depth). HSE06's gaps of GaN and AlN are 8% too narrow, and the other hybrids' 5 to 16% too wide. Oxides' gaps may be further off.", "relaxation_energies": "Missed. 20 were too large by 0.17 eV on average (53% of the measured mean), as an offset and not a factor, and the other hybrids' were larger still. In GaN about 0.07 eV of that comes from how the measured ones are defined. Changes within a host were good to 28%, and those over 0.1 eV had the right sign in 96% of pairs. Ten phonon energies were 37% too low, largely as they leave out the ions beyond the cell.", "light": "Missed. All 16 energies were too low, by 0.45 eV on average (17%; DD-r²SCAN's missed by 12% and HISS's by 11%) and by up to 1.3 in ZnO, though changes over 0.2 eV within a host all had the right sign. Ten widths in GaN were within 11% on average, but their order was unreliable.", "cross_sections": "Missed badly. 30 of 44 got a value. The 16 that release under three times their relaxation energy were off by a median factor of 10, and by up to 10⁵. The other 14 were off by a median factor of about 6,000, and by up to 10¹⁰ or more, nearly all too low, as were all 7 at attractive centres.", "barriers": "Missed. The cross-sections' own had a value for only 11, which missed by 0.02 eV on average, or as much as their size. Of the 16 classical barriers on the curves, 8 were under 0.1 eV, and the rest were 0.12 to 2.3 eV. So a high barrier or a small cross-section here doesn't show that the real capture is slow."}, "known_error": "A random sample, of 69 levels of 25 defects, was repeated in HSE06 in a cell about twice as large, at one k-point. In gaps over 2 eV the levels moved by 0.3% of the gap on average, the relaxation energies by 1.5% of their mean and the barriers by 5% of theirs. In narrower gaps those were 1.3%, 7% and 27%, the last mostly in a few cases. Cross-sections typically moved under twofold, but at worst by over 10⁵ (in Ge). By the later, fuller set of those repeats, about one in nine distances between the minima, and one in seven Huang–Rhys factors, moved by 10% or more. Searching 26 crossings in all coordinates changed their barriers by about 20% of their mean, and lowered 5 by over 0.1 eV. In a small cell, VASP's HSE06 repeated 172 sums of the two relaxation energies to 0.3% of their mean in the wider gaps, and to 0.5% in the narrower. In one more it ended in another electronic state, and was 55% higher. A barrier that rests on an extended curve is rough. Searching 61 defects again, with three times the random moves, found a lower state at 7 of their 183 stable charges (4%).", "definitions": "Q is the mass-weighted distance along the straight line from the higher charge's minimum (x = 0) to the lower's (x = 1). A charge's relaxation energy is its energy at the other's structure above its own minimum. Its phonon energy is from the cell's curvature along Q about that minimum, and its Huang–Rhys factor counts the phonons in its relaxation. A barrier on the curves is the least classical energy at which the two states meet, with the carrier at its band's edge. Tunnelling or a crossing off the line can make a real activation energy far lower, and a repulsive centre's field adds to it. Marcus's is (released − λ)²/4λ, for the mean relaxation energy λ, where the two are within twofold. A capture is inverted if it releases more than the final charge's relaxation energy. Light's energies are vertical ones, between the level and that band's edge. They're given where they lie in the gap and both charges keep the carrier on the defect, and don't show that it glows. A width is at half height, for a Gaussian. It takes one vibration along the line for all those in the cell, and so is narrower than they would give wherever soft and stiff ones both take part. A cross-section is for direct capture by many phonons alone, into one final structure, and is the coefficient over √(3kT/m), with the density-of-states mass. It leaves out capture through excited or hydrogen-like states, other vibrations, Auger capture and light, so a real one can be far larger. The carrier is taken to be in its band, though many oxides trap holes by themselves. A host's atom between the sites, with an empty site beside it, has sometimes just swung aside by about 1 Å, with its bonds whole. A small v is a vacancy.", "notes_with_values_in_HSE06_unless_they_name_another_method": ["Some of these results are doubtful; see the notes after them."], "band_gap_eV": {"HSE06": 3.02, "DD-r²SCAN": 4.08, "HISS": 4.04, "r²SCAN": 1.79}, "level_above_valence_band_eV": {"HSE06": 0.78, "DD-r²SCAN": 1.36, "HISS": 1.33, "r²SCAN": -0.16}, "distance_between_the_minima_u½Å": {"HSE06": 3.3, "DD-r²SCAN": 3.39, "HISS": 3.47, "r²SCAN": 3.22}, "longest_move_of_an_atom_Å": {"HSE06": 0.2, "DD-r²SCAN": 0.21, "HISS": 0.21, "r²SCAN": 0.18}, "part_of_each_relaxation_energy_from_ions_beyond_the_cell_eV": 0.26, "states": [{"charge": 3, "net_spin_μB": 1, "structure_in_HSE06": "One F lies on a 4-fold site of O, with 1 Ga at 1.96 Å and 2 Zn at 2.09 to 2.13 Å. One N lies 0.65 Å from a 4-fold site of O, with 1 O at 1.34 Å, 2 Ga at 1.91 to 2.09 Å and 1 Zn at 2.22 Å. Those two atoms are 3.85 Å apart.", "relaxation_is_a_rough_one_from_an_extended_curve_in": "r²SCAN", "relaxation_energy_eV": {"HSE06": 1.32, "DD-r²SCAN": 1.44, "HISS": 1.54, "r²SCAN": 1.05}, "phonon_energy_meV": {"HSE06": 31, "DD-r²SCAN": 32, "HISS": 31, "r²SCAN": 29}, "Huang_Rhys_factor": {"HSE06": 38.0, "DD-r²SCAN": 41.0, "HISS": 44.0, "r²SCAN": 31.0}}, {"charge": 2, "net_spin_μB": 0, "structure_in_HSE06": "One F lies on a 4-fold site of O, with 1 Ga at 1.94 Å and 2 Zn at 2.13 to 2.17 Å. One N lies 0.48 Å from a 4-fold site of O, with 1 O at 1.54 Å, 2 Ga at 1.88 to 1.96 Å and 1 Zn at 1.98 Å. Those two atoms are 3.65 Å apart.", "relaxation_energy_eV": {"HSE06": 1.47, "DD-r²SCAN": 1.57, "HISS": 1.65, "r²SCAN": 1.3}, "phonon_energy_meV": {"HSE06": 31, "DD-r²SCAN": 31, "HISS": 32, "r²SCAN": 28}, "Huang_Rhys_factor": {"HSE06": 43.0, "DD-r²SCAN": 46.0, "HISS": 47.0, "r²SCAN": 40.0}}], "electron_capture": {"reaction": "F_O–N_O(+3) + e⁻ → F_O–N_O(+2)", "centre": "attractive", "energy_released_eV": {"HSE06": 2.24, "DD-r²SCAN": 2.73, "HISS": 2.71, "r²SCAN": 1.95}, "barrier_rests_on_an_extended_curve_in": "DD-r²SCAN and r²SCAN", "barrier_on_the_curves_eV": {"r²SCAN": 0.09}, "Marcus's_barrier_eV": {"HSE06": 0.13, "DD-r²SCAN": 0.24, "HISS": 0.2, "r²SCAN": 0.13}, "emitted_light_eV": {"HSE06": 0.77, "DD-r²SCAN": 1.15, "HISS": 1.07, "r²SCAN": 0.65}, "its_width_at_0_K_eV": {"HSE06": 0.55, "DD-r²SCAN": 0.56, "HISS": 0.57, "r²SCAN": 0.52}, "doubts_on_the_cross_section": "With the coupling at F_O–N_O(+3) instead, HSE06 gives 3.7e-15 cm². An attractive centre often captures much faster through its hydrogen-like states.", "direct_multiphonon_cross_section_at_300_K_cm²": {"HSE06": 7.6e-17, "DD-r²SCAN": 2.7e-18, "HISS": 8.8e-18, "r²SCAN": 1.4e-16}, "its_range_among_the_hybrids_in_decades": 1.4, "in_HSE06": {"coupling_eV_per_u½Å": 0.0025, "coupling_taken_at": "F_O–N_O(+2)", "Sommerfeld_factor_at_300_K": 21.0, "coefficient_at_300_K_cm³_per_s": 1.8e-09, "cross_section_cm²": {"150 K": 5.7e-17, "450 K": 1e-16}, "its_activation_energy_near_300_K_eV": 0.02}}, "hole_capture": {"reaction": "F_O–N_O(+2) + h⁺ → F_O–N_O(+3)", "centre": "repulsive", "energy_released_eV": {"HSE06": 0.78, "DD-r²SCAN": 1.36, "HISS": 1.33, "r²SCAN": -0.16}, "barrier_on_the_curves_eV": {"HSE06": 0.07, "DD-r²SCAN": 0.0, "HISS": 0.01}, "Marcus's_barrier_eV": {"HSE06": 0.07, "DD-r²SCAN": 0.0, "HISS": 0.01, "r²SCAN": 0.38}, "absorbed_light_that_frees_the_carrier_eV": {"HSE06": 2.25, "DD-r²SCAN": 2.93, "HISS": 2.98, "r²SCAN": 1.14}, "doubts_on_the_cross_section": "A point charge overstates the repulsion of so heavy or weakly screened a carrier.", "direct_multiphonon_cross_section_at_300_K_cm²": {"HSE06": 1.8e-21, "DD-r²SCAN": 2.7e-20, "HISS": 2e-20, "r²SCAN": "under 1e-24"}, "its_range_among_the_hybrids_in_decades": 1.2, "in_HSE06": {"coupling_eV_per_u½Å": 0.024, "coupling_taken_at": "F_O–N_O(+3)", "Sommerfeld_factor_at_300_K": 1.3e-06, "coefficient_at_300_K_cm³_per_s": 1.5e-14, "cross_section_cm²": {"150 K": 1.2e-23, "450 K": 2e-20}, "its_activation_energy_near_300_K_eV": 0.17}}, "agreement_between_methods": {"the_level_lies": {"in the gap's lower half": "HSE06, DD-r²SCAN and HISS", "outside the gap": "r²SCAN"}, "the_lower_barrier_on_the_curves_is": {"neither, within 0.05 eV or both too high": "HSE06", "the hole's": "DD-r²SCAN and HISS", "the electron's": "r²SCAN"}, "the_electron's_capture_is": {"inverted": "HSE06, DD-r²SCAN, HISS and r²SCAN"}, "the_hole's_capture_is": {"not inverted": "HSE06, DD-r²SCAN, HISS and r²SCAN"}, "range_of_λ_among_the_hybrids_as_percent_of_its_mean": 13}, "atoms_in_HSE06": {"orbital_that_takes_the_carrier": "By Löwdin's projections at x = 0.5 and one k-point, which can make like atoms differ, it has 41% on N1 (mostly p), 35% on O1 (mostly p) and 6% on Zn1 (mostly s), and 1% on the half of the atoms that is furthest from the defect.", "bonds_and_near_distances_that_change_most_Å_from_+3_to_+2": ["Zn1–N1 2.224 → 1.976", "Ga1–O1 2.258 → 2.053", "O1–N1 1.338 → 1.538", "Zn1–O5 2.211 → 2.389", "Ga3–N1 2.095 → 1.960", "Ga5–O8 2.272 → 2.181"], "columns": "atom | place at x = 0, in Å from the defect's middle | move to x = 1, in Å | moments at x = 0 and 1, in μB | Bader charges likewise", "nearest_atoms": ["F1 | 0.94 1.67 0.19 | 0.01 -0.04 0.01 | 0.00 0.00 | -0.81 -0.81", "N1 | -0.94 -1.67 -0.19 | 0.04 0.17 0.10 | 0.42 0.00 | -0.63 -0.98", "O1 | -0.87 -2.30 -1.37 | -0.01 -0.08 0.01 | 0.38 0.00 | -0.70 -0.93", "Ga1 | -0.80 -3.40 0.60 | -0.03 0.10 -0.12 | 0.02 0.00 | 1.92 1.95", "Ga2 | 2.62 2.66 0.15 | -0.01 -0.02 -0.01 | 0.00 0.00 | 2.02 2.02", "Zn1 | 0.89 -0.41 0.00 | -0.06 -0.11 -0.06 | 0.06 0.00 | 1.36 1.32", "Ga3 | -2.51 -0.30 -0.01 | 0.03 -0.06 0.01 | 0.03 0.00 | 1.94 1.94", "Zn2 | -0.94 2.66 0.02 | 0.01 -0.04 0.00 | 0.00 0.00 | 1.38 1.38", "Ga4 | 0.86 1.62 2.76 | 0.01 0.00 0.02 | 0.00 0.00 | 1.97 1.97", "O2 | 2.40 2.52 2.21 | 0.00 0.01 0.01 | 0.00 0.00 | -1.32 -1.33", "O3 | 2.54 2.62 -1.75 | 0.00 -0.01 -0.02 | 0.00 0.00 | -1.33 -1.33", "O4 | -2.50 -0.21 -1.92 | -0.03 -0.01 -0.01 | 0.00 0.00 | -1.32 -1.33", "O5 | 0.85 -0.21 2.21 | 0.03 0.01 0.11 | 0.01 0.00 | -1.32 -1.33", "O6 | -0.67 2.56 2.26 | 0.01 -0.01 0.02 | 0.00 0.00 | -1.33 -1.33", "O7 | 0.81 -0.23 -1.92 | 0.06 0.01 -0.07 | 0.02 0.00 | -1.29 -1.30", "O8 | -2.43 -4.17 0.46 | -0.02 0.02 0.03 | 0.00 0.00 | -1.32 -1.33", "Ga5 | -2.51 -4.16 2.73 | 0.02 0.02 -0.06 | 0.00 0.00 | 1.99 1.99"]}, "curves_in_HSE06": {"columns": "x | Q in u½Å | the cell's energy in eV above its own minimum, of F_O–N_O(+3) | of F_O–N_O(+2). Brackets mark a point that the curve leaves out, as one charge's electrons are changing their state there or before it, and a dash one that wasn't obtained.", "points": ["-1.33 | -4.40 | 2.601 | –", "-0.99 | -3.28 | 1.410 | (4.192)", "-0.67 | -2.20 | 0.614 | (3.168)", "-0.34 | -1.13 | 0.154 | 2.148", "0.00 | 0.00 | 0.000 | 1.208", "0.25 | 0.83 | 0.077 | 0.682", "0.50 | 1.65 | 0.297 | 0.304", "0.75 | 2.48 | 0.638 | 0.076", "1.00 | 3.30 | 1.060 | 0.000", "1.34 | 4.42 | (1.513) | 0.143", "1.69 | 5.59 | – | 0.606", "2.04 | 6.76 | – | 1.407", "2.41 | 7.96 | – | 2.605"]}, "host_crystal": {"primitive_cell_Å": ["6.6346 0.0248 0.0275", "-1.6479 2.8543 0.0000", "1.6985 0.9806 8.6074"], "supercell_matrix": [[-2, -3, 1], [0, 3, -1], [-1, -3, -1]], "nearest_image_Å": 13.2, "means_over_directions_in_r²SCAN": {"optical_permittivity": 4.05, "static_permittivity": 11.9, "mean_longitudinal_optical_phonon_meV": 70}, "masses_of_one_band_and_valley_in_HSE06": {"electron": {"density_of_states": 0.25, "harmonic_mean": 0.25}, "hole": {"density_of_states": 2.1, "harmonic_mean": 1.7}}}, "notes_on_the_results": {"notes_with_values_in_HSE06_unless_they_name_another_method": ["F_O–N_O(+2) is never the lowest charge (a negative U), by at least 0.26 eV: +3 and +1 are equal at 0.52 eV from the valence band's edge, though their lowest states and its own aren't all on one kind of site.", "In the search for starts this pair at +3 and +2 lay above its separated parts at every Fermi level, so there it isn't bound, and would last only while they can't move.", "In r²SCAN the level lies outside the gap, so one of the two charges would give up its carrier to a band."]}, "run_times": ["HSE06 relaxation and search for lower electronic states in our DFT code, 3 runs (168 atoms): 25 to 28 s each on one H100.", "HSE06 in our DFT code: both charges' relaxations, the points of both curves, and the searches for lower electronic states (168 atoms): 246 s on one H100.", "HSE06 relaxation of the perfect supercell, and band edges in the primitive cell, in our DFT code (168 atoms): 20 s on one H200.", "HSE06 electron–phonon couplings with the band edges in our DFT code (168 atoms): 164 s on one H100.", "DD-r²SCAN in our DFT code: both charges' relaxations, the points of both curves, and the searches for lower electronic states (168 atoms): 285 s on one H100.", "DD-r²SCAN relaxation of the perfect supercell, and band edges in the primitive cell, in our DFT code (168 atoms): 20 s on one H200.", "HISS in our DFT code: both charges' relaxations, the points of both curves, and the searches for lower electronic states (168 atoms): 317 s on one H100.", "HISS relaxation of the perfect supercell, and band edges in the primitive cell, in our DFT code (168 atoms): 41 s on one H200.", "r²SCAN in our DFT code: both charges' relaxations, the points of both curves, and the searches for lower electronic states (168 atoms): 1,047 s on 32 vCPUs (Intel Xeon 6975P-C).", "r²SCAN relaxation of the perfect supercell, and band edges in the primitive cell, in our DFT code (168 atoms): 36 s on 32 vCPUs (AMD EPYC)."]}